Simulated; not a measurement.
{"formula": "MgAl2TiO6", "space_group": "R3", "property": "point defect", "of": {"defect": "Si on Al's site", "site": ["Al", "3a", 0, 0, 0.2132]}, "method": {"name": "DD-RSH-CAM supercell at one k-point, with the atoms held where r²SCAN left them after a search in PBEsol, and corrected for its size", "program": "Our DFT code for the hybrid's energies, with VASP 6.6.1 for the search and the defect's orbitals, our DFT code for the band gap and the permittivities, and pydefect 0.10.1 for the correction", "known_error": "Seventeen donors' levels were 0.19 eV from measured ones on average, but the six deeper than 0.1 eV were 0.4 off and the worst 1.7. Those checks against measurement, and any on this hybrid's levels in the notes, took its energies from VASP, and weren't repeated with our DFT code's, which are used here."}, "notes": ["Charges from +1 to −1 were calculated, in a supercell of 80 atoms whose images lie 9.8 Å apart. There, at one mean-value k-point, away from Γ, VASP relaxed eleven defect structures with PBEsol, and then, with r²SCAN, the best at each charge that the defect held. A relaxation stops, often at its first step in the second functional, once it is predicted to gain under 4 meV more in the first or 8 meV in the second, and that gain is counted. One that runs out of steps may have up to 50 meV left. The size correction (after Kumagai and Oba) uses a static permittivity of 13.8 to 15.0 by axis. Of two sites it is on the one that is lowest at a charge of +1, by 0.20 eV in PBEsol. Its other charges were started only there, and on another site its levels may differ.", "Only the nearest neighbours are listed, so longer bonds may be left out.", "The remaining notes are on the crystal's structure and ground state.", "In a wide-gap oxide of Ti, V, Nb, Ta, Mo or W, the gap in r²SCAN is typically 0 to 15% below the measured edge of absorption, by our tests."], "caution": "Some of these results are doubtful; see the notes after them.", "values": {"host_band_gap_eV": 7.06, "stable_charges": [1, 0], "further_charges_may_be_stable": true, "transition_levels": [{"charges": "+1/0", "above_valence_band_eV": 5.42, "below_conduction_band_eV": 1.64}]}, "structure": {"cell": {"a": 4.918, "c": 13.263}, "sites": [["Mg", "3a", 0, 0, 0], ["Al", "3a", 0, 0, 0.2132], ["Al", "3a", 0, 0, 0.7088], ["Ti", "3a", 0, 0, 0.5036], ["O", "9b", 0.03, 0.3474, 0.7814], ["O", "9b", 0.0552, 0.7004, 0.2782]], "relaxed_in": "r²SCAN", "starting_structure": "a calculated one from the Alexandria database"}, "ground_state": {"method": "r²SCAN", "program": "our DFT code", "energy_above_hull_meV_per_atom": 46, "magnetic_order": "none"}, "notes_on_the_results": {"notes": ["VASP then ran DD-RSH-CAM on two of the defect's structures and on the perfect cell, with the atoms held. Those are the states that were stable in r²SCAN or might become so, and the hybrid hasn't tested any other charge. The valence-band top is the perfect cell's highest level, moved by r²SCAN's step from its k-point to the true top, and the gap of 7.1 eV is DD-RSH-CAM's by our DFT code. DD-RSH-CAM's share of exact exchange falls from 100% at short range to 26% at long range, which is the inverse of the crystal's electronic permittivity, and is half way between at 0.3 Å. Where a band edge is made of d levels whose shell isn't full, DD-RSH-CAM's gap can be far too wide: by 1 to 3 eV in the monoxides from MnO to NiO (Liu et al., 2020, J. Phys.: Condens. Matter 32, 015502). In our tests it is 0.7 eV too wide in TiO₂, whose shell is empty, and in LiCoO₂, whose cobalt has no moment, it is 6.5 eV where HSE06 gives 4.2. Our DFT code then ran each of VASP's DD-RSH-CAM supercells again, with its own PAW files, starting from VASP's spins, and sought no other spin. The hybrid's energies and forces, the potentials for its size corrections and the perfect cell's levels are all our DFT code's. VASP's runs give only the shapes and heights of the defect's orbitals, which decide whether a state counts, and the atoms' shares of the spin.", "As the Fermi level rises through the gap, the defect's charge goes from +1 to 0. (+1/0) lies 5.42 eV above the valence-band top and 1.64 eV below the conduction-band bottom. No negative state was found to be stable in the gap.", "Counting from the valence-band top, the study from r²SCAN's energies, in HSE06's gap of 5.2 eV, has (+1/0) at 4.39 eV. That puts (+1/0) 0.85 eV below HSE06's conduction-band bottom.", "At a charge of +1, it has 6 O at 1.75 to 1.90 Å, where Al had 6 O at 1.84 to 2.01 Å. At a charge of 0, with one unpaired electron and 97% of the atoms' spin on one Ti, it has 6 O at 1.75 to 1.90 Å, where Al had 6 O at 1.84 to 2.01 Å.", "At a charge of 0, DD-RSH-CAM leaves a force of 2.8 eV/Å, net of any in the perfect cell, on an atom, so that state might gain up to some tenths of an eV by relaxing.", "At a charge of −1 the extra electrons spread widely from each of the search's usual starting structures that settled in PBEsol, whose conduction band lies too low. So four distorted starting structures were relaxed again at a k-point where that band lies 0.06 eV higher. None gave a settled structure with those electrons localised in the gap. A DX centre isn't ruled out."]}, "run_times": {"this_property": ["Our DFT code, r²SCAN DFPT permittivity and Born charges with their ground state (10 atoms, 100 k-points, further k-points of its own for the field's response): 14 s on 16 vCPUs (Intel Xeon).", "Our DFT code, RPA@r²SCAN dielectric matrix at one q-point with its ground state (10 atoms, 9 k-points, 831 empty bands, 150 eV screening cutoff): 39 s on 4 vCPUs (Intel Xeon).", "Our DFT code, DD-RSH-CAM single point (10 atoms, 4×4×4 k-mesh): 17 s on 16 vCPUs (Intel Xeon).", "Our DFT code, DD-RSH-CAM's screened stand-in single point with band energies (10 atoms, 4×4×4 k-mesh, bands at 2 k-points): 52 s on 16 vCPUs (Intel Xeon).", "Our DFT code, r²SCAN single point (10 atoms, 100 k-points): 6 s on 4 vCPUs (Intel Xeon).", "Our DFT code, HSE06 single point with band energies (10 atoms, 4×4×4 k-mesh, bands at 2 k-points): 18 s on 16 vCPUs (Intel Xeon).", "Our DFT code, r²SCAN single point with band energies (10 atoms, 6×6×6 k-mesh, bands at 4 k-points): 11 s on 4 vCPUs (Intel Xeon).", "Our DFT code, r²SCAN DFPT Γ-point phonons, permittivity and Born charges with their ground state (10 atoms, 100 k-points, further k-points of its own for the field's response): 15 s on 16 vCPUs (Intel Xeon).", "pydefect, finite-size charge corrections, 12 runs: 2 to 3 s each on 4 vCPUs, summing to 27 s.", "Our DFT code, DD-RSH-CAM single point of a supercell, 3 runs (80 atoms, 1 k-point): from 2.4 min to 29 min (spin-polarised) on 4 vCPUs (Intel Xeon), summing to 34 min.", "Its runs, timed or not, include those on the perfect crystal, and the semilocal search for the defect's structures."]}}